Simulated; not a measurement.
{"series": "GaN with 8 X on cation sites and 8 Hf on cation sites, in a cell of 48 formula units, as a film at -2% strain", "what_changes": "the element X", "about": "These values are gathered from the members' own records, and the series may have further members that aren't given here. A pair of members is compared in the methods that have both. The methods disagree on it if two put it in opposite orders, each by more than any stated margin, and it's otherwise too close to tell if one is within that margin. Signs are counted likewise. A percentage is null where the mean size is within the margin. Agreement between methods doesn't show that they're right.", "quantities": [{"quantity": "the wurtzite phase's gap, in eV", "methods_and_checks": ["DFT, from structures that the learned potential PET-MAD proposed. Each semilocal functional has its own relaxations, and any other method is a single point on those of r²SCAN+rVV10. A film is a bulk cell, strained from its own composition's stress-free wurtzite phase. The gap counts a defect's level. The nearest checks against measurements follow. The HSE06 gap, against AlScN, AlBN, AlYN and ZnMgO films: 12% off on 13 values (mark 10%); the changes are 39% off; 7 of 8 go the right way. This missed our marks."], "members": [{"member": "Mg", "r²SCAN+rVV10": 2.12, "r²SCAN": 2.12, "PBEsol": 1.64, "LDA": 1.82, "HSE06": 2.92}, {"member": "Ca", "r²SCAN+rVV10": 1.74, "r²SCAN": 1.74, "PBEsol": 1.34, "LDA": 1.5, "HSE06": 2.53}, {"member": "Zn", "r²SCAN+rVV10": 1.69, "r²SCAN": 1.71, "PBEsol": 1.28, "LDA": 1.45, "HSE06": 2.55}], "agreement": {"margin": 0.03, "all methods": {"on_each_member's_sign": {"agree": 3, "disagree": 0}, "on_each_pair's_order": {"agree": 2, "disagree": 0, "too_close_to_tell": 1}}, "r²SCAN against r²SCAN+rVV10": {"on_each_member's_sign": {"agree": 3, "disagree": 0}, "on_each_pair's_order": {"agree": 2, "disagree": 0, "too_close_to_tell": 1}, "mean_difference": 0.00667, "mean_absolute_difference_as_percent_of_the_mean_size": 0.4, "mean_absolute_difference_in_changes_between_members_as_percent_of_their_mean_size": 4.7}, "PBEsol against r²SCAN+rVV10": {"on_each_member's_sign": {"agree": 3, "disagree": 0}, "on_each_pair's_order": {"agree": 3, "disagree": 0}, "mean_difference": -0.43, "mean_absolute_difference_as_percent_of_the_mean_size": 23.2, "mean_absolute_difference_in_changes_between_members_as_percent_of_their_mean_size": 18.6}, "LDA against r²SCAN+rVV10": {"on_each_member's_sign": {"agree": 3, "disagree": 0}, "on_each_pair's_order": {"agree": 3, "disagree": 0}, "mean_difference": -0.26, "mean_absolute_difference_as_percent_of_the_mean_size": 14.1, "mean_absolute_difference_in_changes_between_members_as_percent_of_their_mean_size": 14.0}, "HSE06 against r²SCAN+rVV10": {"on_each_member's_sign": {"agree": 3, "disagree": 0}, "on_each_pair's_order": {"agree": 2, "disagree": 0, "too_close_to_tell": 1}, "mean_difference": 0.817, "mean_absolute_difference_as_percent_of_the_mean_size": 44.1, "mean_absolute_difference_in_changes_between_members_as_percent_of_their_mean_size": 16.3}}}, {"quantity": "the barrier to uniform reversal by the layered hexagonal structure, in meV per formula unit", "methods_and_checks": ["DFT, from structures that the learned potential PET-MAD proposed. Each semilocal functional has its own relaxations, and any other method is a single point on those of r²SCAN+rVV10. A film is a bulk cell, strained from its own composition's stress-free wurtzite phase. A barrier is its top over the starting state, so it leaves out the larger climb from any lower structure on the way. Barriers have no measured values. The nearest checks against measurements follow, for r²SCAN+rVV10. The steepest slope of a uniform reversal's energy against its polarisation, in stress-free cells, against alloy films' coercive fields: 4.0 times as large on 9 values (mark 50%). This missed our marks. In clamped AlScN it's 6 times. Films switch by nuclei and moving walls. That slope's relative changes, against those of coercive fields: the changes are 39% off; 12 of 14 go the right way. This met our marks."], "members": [{"member": "Mg", "r²SCAN+rVV10": 462.4, "r²SCAN": 455.9, "PBEsol": 438.7, "LDA": 459.6, "HSE06": 464.3}, {"member": "Ca", "r²SCAN+rVV10": 418.0, "r²SCAN": 408.6, "PBEsol": 395.0, "LDA": 412.7, "HSE06": 417.4}, {"member": "Zn", "r²SCAN+rVV10": 474.9, "r²SCAN": 463.4, "PBEsol": 447.9, "LDA": 473.3, "HSE06": 475.5}], "agreement": {"margin": 2.0, "all methods": {"on_each_member's_sign": {"agree": 3, "disagree": 0}, "on_each_pair's_order": {"agree": 3, "disagree": 0}}, "r²SCAN against r²SCAN+rVV10": {"on_each_member's_sign": {"agree": 3, "disagree": 0}, "on_each_pair's_order": {"agree": 3, "disagree": 0}, "mean_difference": -9.13, "mean_absolute_difference_as_percent_of_the_mean_size": 2.0, "mean_absolute_difference_in_changes_between_members_as_percent_of_their_mean_size": 8.8}, "PBEsol against r²SCAN+rVV10": {"on_each_member's_sign": {"agree": 3, "disagree": 0}, "on_each_pair's_order": {"agree": 3, "disagree": 0}, "mean_difference": -24.6, "mean_absolute_difference_as_percent_of_the_mean_size": 5.4, "mean_absolute_difference_in_changes_between_members_as_percent_of_their_mean_size": 7.0}, "LDA against r²SCAN+rVV10": {"on_each_member's_sign": {"agree": 3, "disagree": 0}, "on_each_pair's_order": {"agree": 3, "disagree": 0}, "mean_difference": -3.23, "mean_absolute_difference_as_percent_of_the_mean_size": 0.7, "mean_absolute_difference_in_changes_between_members_as_percent_of_their_mean_size": 6.5}, "HSE06 against r²SCAN+rVV10": {"on_each_member's_sign": {"agree": 3, "disagree": 0}, "on_each_pair's_order": {"agree": 3, "disagree": 0}, "mean_difference": 0.633, "mean_absolute_difference_as_percent_of_the_mean_size": 0.2, "mean_absolute_difference_in_changes_between_members_as_percent_of_their_mean_size": 4.4}}}, {"quantity": "the barrier on the lowest free path found, in meV per formula unit", "methods_and_checks": ["DFT, from structures that the learned potential PET-MAD proposed. Each semilocal functional has its own relaxations, and any other method is a single point on those of r²SCAN+rVV10. A film is a bulk cell, strained from its own composition's stress-free wurtzite phase. A barrier is its top over the starting state, so it leaves out the larger climb from any lower structure on the way. On a free path the rows of atoms needn't reverse in step, so its barrier depends on the cell's size. The main method is r²SCAN+rVV10. The other methods have only the saddle that is highest in the main one. Barriers have no measured values. The nearest checks against measurements follow, for r²SCAN+rVV10. The steepest slope of a uniform reversal's energy against its polarisation, in stress-free cells, against alloy films' coercive fields: 4.0 times as large on 9 values (mark 50%). This missed our marks. In clamped AlScN it's 6 times. Films switch by nuclei and moving walls. That slope's relative changes, against those of coercive fields: the changes are 39% off; 12 of 14 go the right way. This met our marks."], "members": [{"member": "Mg", "r²SCAN+rVV10": 87.4, "r²SCAN": 81.3, "PBEsol": 81.5, "LDA": 87.8, "HSE06": 78.1}, {"member": "Ca", "r²SCAN+rVV10": 73.9, "r²SCAN": 70.3, "PBEsol": 68.7, "LDA": 72.4, "HSE06": 68.1}, {"member": "Zn", "r²SCAN+rVV10": 105.8, "r²SCAN": 98.7, "PBEsol": 98.9, "LDA": 106.4, "HSE06": 94.5}], "agreement": {"margin": 2.0, "all methods": {"on_each_member's_sign": {"agree": 3, "disagree": 0}, "on_each_pair's_order": {"agree": 3, "disagree": 0}}, "r²SCAN against r²SCAN+rVV10": {"on_each_member's_sign": {"agree": 3, "disagree": 0}, "on_each_pair's_order": {"agree": 3, "disagree": 0}, "mean_difference": -5.6, "mean_absolute_difference_as_percent_of_the_mean_size": 6.3, "mean_absolute_difference_in_changes_between_members_as_percent_of_their_mean_size": 11.0}, "PBEsol against r²SCAN+rVV10": {"on_each_member's_sign": {"agree": 3, "disagree": 0}, "on_each_pair's_order": {"agree": 3, "disagree": 0}, "mean_difference": -6.0, "mean_absolute_difference_as_percent_of_the_mean_size": 6.7, "mean_absolute_difference_in_changes_between_members_as_percent_of_their_mean_size": 5.3}, "LDA against r²SCAN+rVV10": {"on_each_member's_sign": {"agree": 3, "disagree": 0}, "on_each_pair's_order": {"agree": 3, "disagree": 0}, "mean_difference": -0.167, "mean_absolute_difference_as_percent_of_the_mean_size": 0.9, "mean_absolute_difference_in_changes_between_members_as_percent_of_their_mean_size": 6.6}, "HSE06 against r²SCAN+rVV10": {"on_each_member's_sign": {"agree": 3, "disagree": 0}, "on_each_pair's_order": {"agree": 3, "disagree": 0}, "mean_difference": -8.8, "mean_absolute_difference_as_percent_of_the_mean_size": 9.9, "mean_absolute_difference_in_changes_between_members_as_percent_of_their_mean_size": 17.2}}}, {"quantity": "the polarisation that reverses by the layered hexagonal structure, in μC/cm²", "methods_and_checks": ["DFT, from structures that the learned potential PET-MAD proposed. Each semilocal functional has its own relaxations, and any other method is a single point on those of r²SCAN+rVV10. A film is a bulk cell, strained from its own composition's stress-free wurtzite phase. The nearest checks against measurements follow, for r²SCAN+rVV10. The polarisation, against the remanent one of AlScN, AlBN, AlYN, AlGdN, GaScN and ZnMgO films: 7% off on 15 values (mark 10%); the changes are 37% off; 6 of 6 go the right way. This met our marks."], "members": [{"member": "Mg", "r²SCAN+rVV10": 130.4, "r²SCAN": 129.8, "PBEsol": 130.2, "LDA": 132.8}, {"member": "Ca", "r²SCAN+rVV10": 124.3, "r²SCAN": 123.7, "PBEsol": 124.2, "LDA": 126.7}, {"member": "Zn", "r²SCAN+rVV10": 132.8, "r²SCAN": 132.1, "PBEsol": 132.8, "LDA": 135.6}], "agreement": {"margin": 0.3, "all methods": {"on_each_member's_sign": {"agree": 3, "disagree": 0}, "on_each_pair's_order": {"agree": 3, "disagree": 0}}, "r²SCAN against r²SCAN+rVV10": {"on_each_member's_sign": {"agree": 3, "disagree": 0}, "on_each_pair's_order": {"agree": 3, "disagree": 0}, "mean_difference": -0.633, "mean_absolute_difference_as_percent_of_the_mean_size": 0.5, "mean_absolute_difference_in_changes_between_members_as_percent_of_their_mean_size": 1.2}, "PBEsol against r²SCAN+rVV10": {"on_each_member's_sign": {"agree": 3, "disagree": 0}, "on_each_pair's_order": {"agree": 3, "disagree": 0}, "mean_difference": -0.1, "mean_absolute_difference_as_percent_of_the_mean_size": 0.1, "mean_absolute_difference_in_changes_between_members_as_percent_of_their_mean_size": 2.4}, "LDA against r²SCAN+rVV10": {"on_each_member's_sign": {"agree": 3, "disagree": 0}, "on_each_pair's_order": {"agree": 3, "disagree": 0}, "mean_difference": 2.53, "mean_absolute_difference_as_percent_of_the_mean_size": 2.0, "mean_absolute_difference_in_changes_between_members_as_percent_of_their_mean_size": 4.7}}}]}